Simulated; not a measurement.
{"formula": "Zr3Pd4Bi2Sb2", "space_group": "I-42m", "property": "piezoelectric response", "method": {"name": "r²SCAN, from the Berry phases and stresses of strained cells, the Born charges and the vibrations at Γ, at 0 K", "program": "dft", "known_error": "In our tests of r²SCAN on three crystals like wurtzite, d₃₃ was 2 to 20% from the measured one, and a soft crystal's coefficients, or those whose electrons' and atoms' parts largely cancel, can be much further off."}, "notes": ["The coefficients are the independent ones of one domain, in Voigt's notation, with x along a and y in the plane of a and b. e is for a held strain, and d for a free crystal. Both change sign in the inverted crystal.", "The values leave out spin–orbit coupling."], "caution": "Some of these results are doubtful; see the notes after them.", "values": {"largest_longitudinal_e_C_per_m2": 0.03, "largest_longitudinal_d_pC_per_N": 0.3, "largest_shear_d_pC_per_N": 0.8, "size_of_hydrostatic_d_pC_per_N": 0.0, "largest_longitudinal_g_mV_m_per_N": 1.7, "largest_thickness_coupling_k2_percent": 0.0, "largest_shear_thickness_coupling_k2_percent": 0.0, "largest_clamped_film_e31f_C_per_m2": 0.04, "largest_harvesting_figure_GPa": 0.01, "e_C_per_m2": {"e14": 0.04, "e36": 0.01}, "d_pC_per_N": {"d14": 0.8, "d36": 0.2}, "elastic_constants_GPa": {"C11": 150, "C12": 84.2, "C13": 83.5, "C33": 152, "C44": 47.1, "C66": 52.9}}, "structure": {"cell": {"a": 6.44, "c": 12.498}, "sites": [["Zr", "2a", 0, 0, 0], ["Zr", "4d", 0, 0.5, 0.25], ["Pd", "8i", 0.2362, 0.2362, 0.1255], ["Bi", "4e", 0, 0, 0.2669], ["Sb", "4c", 0, 0.5, 0]], "relaxed_in": "r²SCAN", "starting_structure": "a calculated one from the Open Quantum Materials Database"}, "ground_state": {"method": "r²SCAN", "program": "dft", "energy_above_hull_meV_per_atom": 10, "magnetic_order": "none"}, "notes_on_the_results": {"notes": ["The longitudinal e is largest in size along (x, y, z) = (0.58, 0.58, 0.58), at +0.03 C/m². Of that, −0.03 comes from the electrons with the atoms held, and +0.06 from the atoms' shifts, to which the vibration at 191 cm⁻¹ (64% Zr, 19% Sb and 16% Pd, by kinetic energy) gives +0.10.", "A plate's most nearly longitudinal thickness vibration has a coupling k² of under 0.1%, however the plate is cut. A shear thickness vibration's k² is under 0.1% in any cut.", "In a film that its substrate holds in the plane, the transverse coefficient e₃₁,f, which is the charge on its faces for a stretch in the plane, is up to 0.04 C/m² in size, with the film's normal along (x, y, z) = (0.58, 0.58, 0.58). The harvesting figure e₃₁,f²/ε is under 0.1 GPa.", "In size, the largest longitudinal d is 0.3 pC/N, along (x, y, z) = (0.58, 0.58, 0.58). The largest voltage coefficient g of a plate with electrodes on its faces, which is d over the free crystal's permittivity, both along its normal, is 1.7 mV m/N, along (x, y, z) = (0.57, 0.57, 0.58). The largest shear coefficient of any cut is 0.8 pC/N in size, with the field along a, and the shear in the plane normal to the field. The crystal isn't polar, so an equal pressure on all sides gives no polarisation.", "No total e here reaches 0.1 C/m², and two programs' values can differ by 0.02 C/m², so e and the figures that follow from it are rough.", "A run warned that its k-mesh is coarse for the Berry phase, since the states at two neighbouring points overlap by only 0.79. So e and the figures that follow from it may be off, by an amount that we haven't tested.", "The remaining notes are on the crystal's structure and ground state.", "Without spin–orbit coupling, a narrow gap in r²SCAN of a compound of Sb, Te, Hg or Tl can be too wide as well as too narrow."]}, "run_times": {"this_property": ["r²SCAN DFPT Γ-point phonons, permittivity and Born charges with their ground state (11 atoms, 5×5×5 k-mesh, further k-points of its own for the field's response): 62 s on 16 vCPUs (AMD EPYC).", "r²SCAN single point with Berry-phase polarisation, 5 runs (11 atoms, 5×5×5 k-mesh): 29 to 53 s each on 4 vCPUs (Intel Xeon), summing to 3.5 min.", "Together these used 31 vCPU-minutes."]}}